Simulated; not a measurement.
{"formula": "BaW2TeO9", "space_group": "P2_1", "property": "point defect", "of": {"defect": "interstitial O"}, "method": {"name": "r²SCAN supercell at one k-point, searched from several starting structures in PBEsol, relaxed in VASP, given its energies by single points in our DFT code, corrected for its size, and set against HSE06's band edges", "program": "VASP 6.6.1 for the supercells' structures, with our DFT code for their energies, our DFT code for the band edges and the permittivity, and pydefect 0.10.1 for the correction", "known_error": "This sort of defect wasn't checked systematically, but donors' levels deeper than 0.1 eV were 0.4 eV from measured ones on average, and anion vacancies' 0.6 eV; formation energies were 0.5 eV off for Schottky and Frenkel pairs, nearly all in halides, and a like calculation of neutral oxygen vacancies was 0.8 eV off. All those tests but the oxygen vacancies' had VASP's energies for the supercells, and not our DFT code's. The cells weren't relaxed again in our DFT code, which would usually change the energies only slightly."}, "notes": ["Charges from +4 to −2 were calculated, in a supercell of 104 atoms whose images lie 11.6 Å apart. There, at one mean-value k-point, away from Γ, VASP relaxed 24 defect structures with PBEsol, and then, with r²SCAN, the best at each charge that the defect held. A relaxation stops, often at its first step in the second functional, once it is predicted to gain under 4 meV more in the first or 8 meV in the second, and that gain is counted. One that runs out of steps may have up to 50 meV left. The size correction (after Kumagai and Oba) uses a static permittivity of 13 to 23 by axis.", "Each charge's spin was chosen at a k-point that splits degenerate levels, and in PBEsol unless another came close there, so a higher one may be the true one. Only its likeliest places were calculated, so a lower one may have been missed. Only the nearest neighbours are listed, so longer bonds may be left out. In such a compound of W, HSE06's gap may be too wide as well as too narrow, and the levels' depths err with it. The edges' error also passes into the formation energies of charged states, and of those with a shallow or localised carrier.", "The remaining notes are on the crystal's structure and ground state.", "A real form can lie above another if it is made at high pressure or temperature. DFT can also misrank two forms, as r²SCAN puts rutile above anatase, and hcp Co above bcc.", "In a wide-gap oxide of Ti, V, Nb, Ta, Mo or W, the gap in r²SCAN is typically 0 to 15% below the measured edge of absorption, by our tests."], "caution": "Some of these results are doubtful; see the notes after them.", "structure": {"cell": {"a": 5.518, "b": 7.471, "c": 8.914, "beta": 90.38}, "sites": [["Ba", "2a", 0.2339, 0, 0.4372], ["W", "2a", 0.2797, 0.5201, 0.2638], ["W", "2a", 0.2777, 0.6985, 0.8243], ["Te", "2a", 0.1231, 0.2588, 0.9134], ["O", "2a", 0.0117, 0.144, 0.7037], ["O", "2a", 0.0399, 0.4813, 0.8289], ["O", "2a", 0.0494, 0.3413, 0.1254], ["O", "2a", 0.2074, 0.6779, 0.0564], ["O", "2a", 0.2123, 0.7195, 0.6314], ["O", "2a", 0.2692, 0.3719, 0.416], ["O", "2a", 0.4668, 0.9047, 0.8562], ["O", "2a", 0.4826, 0.0463, 0.1712], ["O", "2a", 0.478, 0.6844, 0.3334]], "relaxed_in": "r²SCAN", "starting_structure": "a measured one from the Crystallography Open Database"}, "values": {"host_band_gap_eV": 4.61, "stable_charges": [3, 1, 0, -2], "further_charges_may_be_stable": true, "transition_levels": [{"charges": "+3/+1", "above_valence_band_eV": 1.06, "below_conduction_band_eV": 3.55}, {"charges": "+1/0", "above_valence_band_eV": 1.29, "below_conduction_band_eV": 3.32}, {"charges": "0/-2", "above_valence_band_eV": 2.76, "below_conduction_band_eV": 1.85}], "formation_energy_with_fermi_level_at_valence_band_top_eV": {"+3": -1.17, "+2": -0.01, "+1": 0.95, "0": 2.24, "-2": 7.75}, "formation_energy_with_fermi_level_in_mid_gap_eV": 2.24, "growth_for_these_energies": {"favours_the_defect": "most", "chemical_potentials_from_elements_at_0_K_eV": {"O": -1.1}, "in_equilibrium_with": ["O₂ gas at 1000 K and 1 bar"]}, "opposite_growth": {"chemical_potentials_from_elements_at_0_K_eV": {"O": -1.59}, "in_equilibrium_with": ["elemental Te", "solid TeO₂ from the Materials Project"], "adds_to_formation_energy_eV": 0.49}, "unpaired_electrons": {"+3": 1, "+1": 1, "0": 0, "-2": 0}}, "ground_state": {"method": "r²SCAN", "program": "our DFT code", "energy_above_hull_meV_per_atom": 8, "magnetic_order": "none"}, "notes_on_the_results": {"notes": ["Aligned by the mean electrostatic potential, HSE06's valence-band top lies 0.60 eV below r²SCAN's, and its conduction-band bottom 0.42 eV above r²SCAN's, whose gap is 3.59 eV with the supercell's settings. These values leave out spin–orbit coupling, which narrows the ground state's gap by 0.08 eV. Unless it is said below, a deep level stays put while those edges move, so its depth changes by that edge's shift.", "The formation energies and levels are from single points in our DFT code with r²SCAN, at the same k-point, on the structures that VASP relaxed: the perfect cell's and the defect's at charges of +4, +3, +2, +1, 0, −1 and −2, and also as the trapped hole distorts it. The elements' energies are our DFT code's too, as the chemical potentials are. The structures, the spins, the orbitals that decide which states count and the relaxation that follows a capture are VASP's. So are r²SCAN's own gap and band edges above.", "The level (+3/+1) takes more than one electron at once, but there the charge +2 lies 0.09 eV higher, so near that a negative U isn't shown. The level (0/−2) takes more than one electron at once (negative U), and there the charge −1 lies 0.22 eV higher with its hole self-trapped (and its self-interaction taken out).", "At a charge of −2, it has 2 W at 1.93 to 2.04 Å, 2 O at 2.24 to 2.32 Å and 1 Ba at 2.67 Å, and 2 O atoms have moved 0.7 to 0.8 Å away from it. At a charge of 0, it has 1 O at 1.48 Å, and one O atom has moved 0.7 Å away from it. At a charge of +1, with one unpaired electron and 87% of the atoms' spin on two O, it has 1 O at 1.33 Å. At a charge of +3, with one unpaired electron and 85% of the atoms' spin on three O, it has 2 O at 1.37 Å. At a charge of +4, it has 2 O at 1.34 to 1.38 Å.", "From its element at 0 K, whatever else that would form, it costs 1.10 eV less.", "The following capture's numbers are only for information, and aren't settled, since one of its two states is never stable. At a charge of −1 the defect can capture an electron from the conduction-band bottom, which frees 2.08 eV. The atoms then move, by 12.8 amu^½ Å in mass-weighted distance, and give 0.97 eV to phonons, so the emission peaks at 1.11 eV. Of that relaxation, 0.46 eV is the correction for the cell's size, mostly for the ions' polarisation beyond it. The motion and its forces are only those within the cell. By the forces that set off that motion, the phonons' mean energy is 76 meV, and so the Huang–Rhys factor is 13. That makes the band 0.64 eV wide at half its height in the cold, and 0.67 eV at 300 K. The two states' parabolas cross 0.32 eV up, which is the classical barrier to capture without light. Any error in HSE06's gap passes into these energies. This capture is at the level (−1/−2), 2.54 eV above the valence-band top and 2.08 eV below the conduction-band bottom. That isn't among the levels above, since the state at a charge of −1 misses being stable by 0.22 eV where it comes nearest. In that state the hole traps itself. 52% of its orbital is on one O, with 17% on another O and 9% on one W nearby. The first O's bond to W, of 1.76 Å, lengthens by 0.13 Å, and its 3 bonds to Ba, of 2.89 to 3.46 Å, change by between −0.81 and +0.60 Å. The O moves 0.73 Å relative to those neighbours. A bond breaks between one O and one Te, which part from 2.33 to 3.05 Å.", "At a charge of +4 at least one starting structure didn't settle, or rearranged the whole cell, and is left out.", "At a charge of +4, but for the move of the valence-band top to HSE06's, holes are bound hardly more deeply than in the perfect crystal, if at all, and may lie on the host. So that charge isn't counted. Whether a charge more positive than +3 is stable isn't known, since that turns on an energy that this method can't give.", "These numbers aren't settled, and are only for information. With the Fermi level at the valence-band top, the formation energy came out at −1.30 eV at a charge of +4. Counted from the valence-band top, the runs put the level (+4/+3) at 0.13 eV.", "With the Fermi level at the valence-band top, the formation energy is 5.22 eV at a charge of −1. By these runs that charge is never stable.", "O₂ is taken as no richer than at 1000 K and 1 bar, and all else is at 0 K. With the Fermi level less than 0.39 eV above the valence-band top, or less than 0.73 eV below the conduction-band bottom, its energy is below zero, so it would form until it had pushed the Fermi level back.", "The remaining notes are on the crystal's structure and ground state.", "The crystal lies 8 meV per atom above another structure of this formula, in space group Pnma."]}, "run_times": {"this_property": ["Our DFT code, HSE06 single point with band energies (26 atoms, 16 k-points, bands at 5 k-points): 3.2 min on 16 vCPUs (AMD EPYC).", "Our DFT code, r²SCAN single point with band energies (26 atoms, 48 k-points, bands at 4 k-points): 15 s on 16 vCPUs (AMD EPYC).", "Our DFT code, r²SCAN DFPT Γ-point phonons, permittivity and Born charges with their ground state (26 atoms, 24 k-points, further k-points of its own for the field's response): 88 s on 16 vCPUs (AMD EPYC).", "pydefect, finite-size charge corrections, 36 runs: 2 to 6 s each on 4 vCPUs, summing to 1.8 min.", "Our DFT code, r²SCAN single point, 9 runs (1 k-point): from 36 s (105 atoms, charged cell) to 99 s (105 atoms, spin-polarised, charged cell) on 4 vCPUs (Intel Xeon), summing to 10 min.", "Our DFT code, r²SCAN single point with band energies (26 atoms, 48 k-points, bands at 14 k-points): 53 s on 4 vCPUs (Intel Xeon).", "Its runs, timed or not, include those on the perfect crystal, and any on an element, but not those behind its hull of competing phases."]}}